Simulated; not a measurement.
{"formula": "Pt2AgZn3", "space_group": "P4/mmm", "property": "orbital make-up of the electronic states", "method": {"name": "r²SCAN, with Löwdin's projections of the states", "program": "our DFT code", "known_error": "In our tests on 61 crystals, our DFT code and VASP agreed within 0.05 eV on a centre and 1 point on a share nine times in ten, but another choice of orbitals often changes a share by 10 to 60% of itself, and typically moves a centre by 0.1 eV, or by 0.3 for an early metal's d and 0.7 for a metal's p."}, "notes": ["Our DFT code projects the states on free atoms' orbitals, made orthogonal by Löwdin's method, and our own script averages over energy, so counts and shares are approximate.", "A shell's centre is the mean energy of the middle 80% of its filled states, over all its element's atoms, and its marks are the means around their 10% and 90% points. Its count includes its share of the bonds, so a formally empty shell has one too.", "In our tests against measurement (in arXiv:1505.05245 and arXiv:2007.11150), r²SCAN put the d states of Zn and Cd 1.6 to 3.2 eV too high.", "Energies are from the Fermi level, and states are counted down to −12 eV, or −17 for Zn 3d. A shell may have gaps between its marks, so its centre is a mean and needn't be a level. Weight in a distant band can pull a mark far out, and the centre too.", "Densities of states are of both spins, and are converged to about 5%, except beside narrow peaks and in dips. Those at the Fermi level are averaged over about 0.1 eV, so beside a steep edge they take in its tail.", "These states are calculated without spin–orbit coupling, which would split Pt 5d."], "caution": "Some of these results are doubtful; see the notes after them.", "values": {"filled_shells": {"Pt 5d": {"electrons_per_atom": 9.3, "centre_eV": -3.63, "lower_mark_eV": -6.4, "upper_mark_eV": -1.9}, "Ag 4d": {"electrons_per_atom": 9.9, "centre_eV": -5.52, "lower_mark_eV": -7.0, "upper_mark_eV": -4.4}, "Zn 3d": {"electrons_per_atom": 10.0, "centre_eV": -7.7, "lower_mark_eV": -8.2, "upper_mark_eV": -6.7}}, "states_at_the_fermi_level_per_eV_per_atom": 0.23, "mean_states_per_eV_per_atom_in_ranges_from_the_fermi_level": {"−1.5 to 0 eV": 0.26, "−0.3 to 0 eV": 0.22, "0 to 0.3 eV": 0.24, "0 to 1.5 eV": 0.28}, "shares_at_the_fermi_level_percent": {"Pt 5d": 27, "Ag 4d": 3, "Zn 3d": 1, "the rest": 68}, "states_at_the_fermi_level_per_eV_per_atom_of_its_element": {"Pt 5d": 0.19, "Ag 4d": 0.043, "Zn 3d": 0.007}}, "structure": {"cell": {"a": 2.857, "c": 10.779}, "sites": [["Pt", "2g", 0, 0, 0.338], ["Ag", "1a", 0, 0, 0], ["Zn", "1d", 0.5, 0.5, 0.5], ["Zn", "2h", 0.5, 0.5, 0.1807]], "relaxed_in": "r²SCAN", "starting_structure": "a calculated one from the Alexandria database"}, "ground_state": {"method": "r²SCAN", "program": "our DFT code", "energy_above_hull_meV_per_atom": 36, "magnetic_order": "none"}, "notes_on_the_results": {"notes": ["Within 1.5 eV of the Fermi level the density of states, per eV and atom and averaged over about 0.1 eV, is highest (0.43) at the lower end of that range. Within 1.5 eV of the Fermi level it is lowest (0.21) at −0.30 eV.", "The rest of the states lies in shells that aren't named, such as most elements' outer s, or in no orbital, as between the atoms. At the Fermi level it is so large that the named shells are a poor description. Most metals' empty p shells aren't projected on, so their neighbours' counts and shares take in part of that weight."]}, "run_times": {"this_property": ["Our DFT code, r²SCAN single point with density of states (6 atoms, 576 k-points, 3,174-point k-mesh for the density of states): 36 s on 4 vCPUs (AMD EPYC)."]}}